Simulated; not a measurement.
{"formula": "Cs3Rb2BaBr6", "space_group": "C2/m", "property": "relaxed structure and formation energy", "method": {"name": "r²SCAN+rVV10", "program": "dft"}, "notes": ["A learned potential took the relaxation's first steps, and DFT finished it. No distortion of lower symmetry was looked for, except any that an order of spins or orbitals brings, so the crystal may be unstable against one.", "The hull is built from a list of measured and predicted phases of these elements, in the same method. Most of those were relaxed by a learned potential and then loosely by DFT, which in a few left the potential's cell as it was.", "The states at the Fermi level are averaged over about 0.1 eV.", "A label such as Cs1 counts that element's sites, in the structure's order.", "The formation energy is relative to bcc Cs, bcc Rb, bcc Ba and solid Br₂.", "Our list of phases has no other structure of this formula, so none was compared."], "values": {"formation_energy_eV_per_atom": -1.943, "energy_above_hull_meV_per_atom": 69, "cohesive_energy_eV_per_atom": 3.2, "band_gap_eV": 0.0, "states_at_fermi_level_per_eV_per_atom": 0.36, "unenhanced_sommerfeld_coefficient_mJ_per_K2_per_mol_of_atoms": 0.85, "density_g_per_cm3": 3.83, "volume_Å3_per_atom": 42.83, "magnetic_order": "none", "dimensions_of_bonding": 3, "is_polar": false, "nearest_neighbours_Å": {"Ba–Br": 3.26, "Rb–Br": 3.4, "Cs–Br": 3.56}, "neighbours": {"Cs1": "6 Br (2 at 3.58 and 4 at 3.69 Å) [CsBr₆ octahedron, angles 83 to 97°]", "Cs2": "6 Br (2 at 3.56, 3 at 3.62 and 1 at 3.68 Å) [CsBr₆ octahedron, angles 81 to 97°]", "Rb": "6 Br at 3.40 to 3.46 Å [RbBr₆ octahedron, angles 83 to 94°]", "Ba": "6 Br (2 at 3.26 and 4 at 3.32 Å) [BaBr₆ octahedron, angles 85 to 95°]", "Br1": "1 Ba at 3.26 Å, 2 Rb at 3.45 Å and 3 Cs (2 at 3.62 and 1 at 3.68 Å)", "Br2": "3 Rb (2 at 3.40 and 1 at 3.41 Å) and 3 Cs (2 at 3.56 and 1 at 3.58 Å)", "Br3": "2 Ba at 3.32 Å, 1 Rb at 3.46 Å and 3 Cs (1 at 3.62 and 2 at 3.69 Å)"}, "lowest_mixture_of_other_formulas": [{"formula": "CsBr", "space_group": "Pm-3m", "share_of_atoms": 0.458, "formation_energy_eV_per_atom": -2.06, "structure_is_from": "the Materials Project"}, {"formula": "RbBr", "space_group": "Pm-3m", "share_of_atoms": 0.333, "formation_energy_eV_per_atom": -1.985, "structure_is_from": "the Materials Project"}, {"formula": "CsBa2Br5", "space_group": "P2_1/c", "share_of_atoms": 0.167, "formation_energy_eV_per_atom": -2.438, "structure_is_from": "the Materials Project"}, {"formula": "Ba", "share_of_atoms": 0.042}], "energy_above_that_mixture_meV_per_atom": 69}, "structure": {"cell": {"a": 21.67, "b": 4.877, "c": 10.04, "beta": 104.34}, "sites": [["Cs", "2a", 0, 0, 0], ["Cs", "4i", 0.3306, 0, 0.667], ["Rb", "4i", 0.3331, 0, 0.1624], ["Ba", "2c", 0, 0, 0.5], ["Br", "4i", 0.1554, 0, 0.5899], ["Br", "4i", 0.1704, 0, 0.075], ["Br", "4i", 0.4976, 0, 0.2745]], "relaxed_in": "r²SCAN+rVV10", "before_relaxation": {"source": "a calculated one from the Alexandria database", "space_group": "C2/m", "cell": {"a": 22.271, "b": 5.081, "c": 10.29, "beta": 104.05}, "sites": [["Cs", "2a", 0, 0, 0], ["Cs", "4i", 0.3307, 0, 0.6705], ["Rb", "4i", 0.3328, 0, 0.1624], ["Ba", "2c", 0, 0, 0.5], ["Br", "4i", 0.1534, 0, 0.5845], ["Br", "4i", 0.1699, 0, 0.0754], ["Br", "4i", 0.4982, 0, 0.2836]]}}, "notes_on_the_results": {"notes": ["Through its 6 Br, Ba shares edges with 2 Ba. That count leaves out Cs and Rb.", "The RbBr in the mixture lies 3 meV per atom below its usual form, which is in space group Fm-3m (COD 9009737).", "No moments survive from a start with parallel spins.", "Its Fermi level lies about 0.6 eV above a gap of about 4.7 eV, with 1 electron between them for every 12 atoms."], "on_the_method": {"known_error": "On compounds with a large volume per atom in our tests, it missed measured formation enthalpies by 0.06 eV per atom and volumes by 1.7% on average. Its competing phases and elements may have used any of our builds. Put on one zero, their energies agreed within 0.13 meV per atom in nine of ten, but about one magnetic run in fifty ended in another state."}}, "run_times": {"relaxation_and_ground_state": ["The learned potential PET-MAD, first guess at the structure, which DFT may not use (12 atoms): 19 s on 4 vCPUs (AMD EPYC).", "r²SCAN+rVV10 single point, 2 runs (12 atoms): 19 s (20 k-points, spin-polarised) and 20 s (36 k-points, light settings) on 4 vCPUs (Intel Xeon).", "r²SCAN+rVV10 single point (12 atoms, 36 k-points, spin-polarised, light settings): 9 s on 16 vCPUs (Intel Xeon).", "r²SCAN+rVV10 relaxation, 2 runs (12 atoms): 24 s (200 k-points, 4 steps) and 28 s (80 k-points, 6 steps) on 16 vCPUs (Intel Xeon).", "r²SCAN+rVV10 single point with band energies (12 atoms, 96 k-points, bands at 156 k-points): 33 s on 16 vCPUs (Intel Xeon).", "Together these used 29 vCPU-minutes."]}}